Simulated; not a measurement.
{"formula": "CeB6", "space_group": "Pm-3m", "property": "relaxed structure and ground state", "method": {"name": "RPBE", "program": "dft", "in_general": "The crystal is relaxed with density functional theory in a plane-wave PAW code, using RPBE, a GGA functional, with spin. DFT starts from a learned potential's guess (PET-MAD or PET-OMat) where that lies near the starting structure, and from the starting structure too where the guess goes far. A few collinear magnetic orders are tried wherever a moment survives, and the relaxation keeps the starting symmetry unless such an order lowers it. All this is at 0 K, for perfectly ordered crystals, without zero-point energy, spin–orbit coupling, a Hubbard U or long-range dispersion forces."}, "notes": ["Ce's 4f electrons are in the valence. Functionals often place such levels poorly, and we haven't tested RPBE on them."], "structure": {"cell": {"a": 4.147}, "sites": [["Ce", "1a", 0, 0, 0], ["B", "6f", 0.1988, 0.5, 0.5]], "relaxed_in": "RPBE", "starting_structure": "a measured one from the Crystallography Open Database", "before_relaxation": {"space_group": "Pm-3m", "cell": {"a": 4.141}, "sites": [["Ce", "1a", 0, 0, 0], ["B", "6f", 0.2011, 0.5, 0.5]]}}, "values": {"volume_Å3_per_atom": 10.19, "density_g_per_cm3": 4.77, "formation_energy_eV_per_atom": -0.52, "band_gap_eV": 0.0, "magnetic_order": "antiferromagnetic", "net_spin_moment_μB_per_formula_unit": 0.0, "largest_atomic_spin_moment_μB": 0.79}, "measured": ["Measured at 298 K: a = 4.141 Å (Tanaka and Ōnuki, Acta Crystallographica B, 2002; COD 2103136). The relaxed volume is 0.4% larger. In the measured cell, the relaxed fractional coordinates put every atom within 0.01 Å of its measured place."], "notes_on_the_results": {"notes": ["Relaxed CeB₆: space group Pm-3m, 7 atoms in the primitive cell, 10.19 Å³ per atom, 4.77 g/cm³", "Neighbours: Ce has 24 B at 3.05 Å. B has 5 B (1 at 1.65 and 4 at 1.77 Å) and 4 Ce at 3.05 Å.", "Formation energy: −0.520 eV per atom, from fcc Ce (space group Fm-3m) and α-rhombohedral B (space group R-3m).", "Magnetism: antiferromagnetic, with no net moment. Spins are opposed in 1/3 of the Ce–Ce pairs at 4.15 Å and in 2/3 at 5.86 Å. The spins form alternating (100) layers, 4.1 Å apart. The moments within atomic spheres, whose radii are about 0.4 of each atom's shortest bond and so grow with it, are Ce ±0.79 μB.", "This is the lowest state found from five collinear starts. On the structure relaxed from parallel spins, rougher runs with fewer k-points give the states these energies in meV per Ce, by the share of Ce–Ce pairs that are opposed: this order (1/3 at 4.15 Å), −7.3; parallel, 0; 2/3 at 4.15 Å, 0.0; all at 4.15 Å, +9.9. With the full k-points, and relaxed only where that promised a gain, this state lies 11.9 meV per Ce below parallel spins. This order promised next to none, so its structure is the one to which the parallel start relaxed. The list leaves out the state without moments, which lies at +22.", "Band gap (RPBE): none, so it is a metal. The density of states at the Fermi level, averaged over about 0.1 eV, is 0.78 per eV per atom."]}, "run_times": {"this_calculation": ["RPBE single point, 9 runs: from 3 s (7 atoms, 500 k-points, light settings) to 26 s (7 atoms, 12×12×12 k-mesh, spin-polarised) on 4 vCPUs (Intel Xeon), summing to 1.9 min.", "RPBE single point (14 atoms, 864 k-points, spin-polarised): 6 s on 16 vCPUs (AMD EPYC).", "RPBE relaxation (7 atoms, 9×9×9 k-mesh, spin-polarised, 5 steps): 39 s on 4 vCPUs (Intel Xeon).", "RPBE single point with band energies (14 atoms, 864 k-points, bands at 160 k-points, spin-polarised): 15 s on 16 vCPUs (Intel Xeon).", "Together these used 16 vCPU-minutes."]}}